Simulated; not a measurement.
{"formula": "BaMgSe2", "space_group": "Cmcm", "property": "electric field gradients and quadrupole couplings", "method": {"name": "r²SCAN+rVV10", "program": "dft", "known_error": "In our tests on 74 crystals, 83 quadrupole couplings of various elements lay typically 10% from the measured ones, and within 25% four times in five, though small ones can be far off."}, "notes": ["The gradients are for atoms at rest. Vzz is the tensor's principal value of largest size. A coupling is the size of eQVzz/h, for the isotope's tabulated quadrupole moment Q (Stone, IAEA, INDC(NDS)-0833, 2021). A site's number counts its element's sites in the structure's order.", "The remaining notes are on the crystal's structure and ground state.", "The gap in r²SCAN+rVV10 is typically 20 to 30% too narrow, by our tests."], "values": {"sites": {"Ba": {"Vzz_1e21_V_per_m2": 4.2, "asymmetry": 0.74, "isotope": "137Ba", "quadrupole_coupling_size_MHz": 24.0, "highest_NQR_line_MHz": 13.1}, "Mg": {"Vzz_1e21_V_per_m2": 0.75, "asymmetry": 0.43, "Vzz_axis": "along c", "isotope": "25Mg", "quadrupole_coupling_size_MHz": 3.61, "highest_NQR_line_MHz": 1.05}, "Se1": {"Vzz_1e21_V_per_m2": 7.19, "asymmetry": 0.16}, "Se2": {"Vzz_1e21_V_per_m2": 6.29, "asymmetry": 0.35}}}, "structure": {"cell": {"a": 4.306, "b": 14.663, "c": 7.44}, "sites": [["Ba", "4c", 0, 0.3818, 0.25], ["Mg", "4c", 0, 0.1177, 0.25], ["Se", "4a", 0, 0, 0], ["Se", "4c", 0, 0.7117, 0.25]], "relaxed_in": "r²SCAN+rVV10", "starting_structure": "a calculated one, made by putting other elements into a structure from the Materials Project or the Crystallography Open Database and relaxing it with the learned potential PET-OMat"}, "ground_state": {"method": "r²SCAN+rVV10", "program": "dft", "energy_above_hull_meV_per_atom": 28, "magnetic_order": "none"}, "run_times": {"this_property": ["r²SCAN+rVV10 single point with electric field gradients (8 atoms, 160 k-points): 17 s on 4 vCPUs (AMD EPYC)."]}}